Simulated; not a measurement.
{"formula": "Bi3SbO7", "space_group": "P-1", "property": "phonon spectrum", "method": {"name": "harmonic phonons by finite displacements in r²SCAN", "program": "Our DFT code for the forces and phonopy 4.13 for the interpolation, with our own scripts for the force constants and sums", "known_error": "In our tests of r²SCAN, 11 of 136 crystals with a measured structure had an imaginary mode, and in 7 crystals whose lowest mode was at 20i to 73i cm⁻¹, VASP's lay within 9 cm⁻¹ of it."}, "notes": ["The force constants are from frozen waves at 8 distinct wavevectors, on a superlattice that is at least 13 Å across.", "The LO–TO splitting is from Born charges and ε∞ found by perturbation theory in our DFT code with r²SCAN.", "The zone's boundary is listed only where a wave doubles the cell.", "The dispersion's lines are in the reciprocal axes of the conventional cell, and run from Γ up to the wave that doubles the primitive cell. A point with * is interpolated, which is least sure for the lowest branches, and can make a real mode imaginary. At ζ = 0 the longitudinal modes have their shift for that direction.", "A negative frequency is an imaginary one.", "Wavevectors q are in the reciprocal axes of the conventional cell.", "The vibrations are calculated without spin–orbit coupling, which can shift them with such heavy atoms.", "The remaining notes are on the crystal's structure and ground state.", "With spin–orbit coupling a gap in r²SCAN is usually too narrow, so it needn't be nearer the real one than the gap without."], "caution": "Some of these results are doubtful; see the notes after them.", "values": {"has_imaginary_modes": null, "highest_frequency_cm-1": 743, "optical_frequencies_at_gamma_cm-1": [45, 50, 58, 59, 66, 74, 82, 83, 95, 97, 104, 115, 120, 127, 129, 135, 140, 143, 149, 162, 166, 174, 193, 211, 214, 228, 231, 232, 245, 250, 253, 270, 286, 289, 291, 302, 312, 322, 327, 328, 342, 354, 357, 361, 374, 383, 399, 416, 445, 475, 487, 517, 534, 541, 549, 580, 616, 618, 636, 651, 664, 706, 743], "frequencies_at_zone_boundary_cm-1": {"q = (0, 1/2, 0)": [-6, 39, 47, 50, 51, 60, 64, 68, 77, 78, 83, 88, 96, 97, 113, 116, 131, 132, 140, 145, 145, 155, 156, 175, 185, 185, 209, 226, 229, 230, 240, 249, 251, 264, 272, 274, 289, 293, 309, 319, 323, 326, 332, 335, 364, 364, 379, 398, 409, 429, 442, 449, 457, 472, 509, 542, 545, 550, 581, 617, 637, 656, 663, 680, 709, 743], "q = (1/2, 0, 0)": [36, 43, 49, 51, 55, 60, 61, 67, 74, 82, 82, 87, 96, 96, 108, 122, 125, 130, 138, 142, 147, 151, 162, 177, 181, 187, 204, 220, 221, 238, 240, 248, 254, 264, 272, 281, 283, 297, 298, 314, 320, 334, 339, 345, 351, 356, 365, 383, 387, 408, 437, 458, 469, 479, 528, 537, 544, 552, 577, 616, 621, 654, 666, 702, 717, 738], "q = (0, 1/2, 1/2)": [40, 42, 51, 52, 62, 63, 72, 79, 82, 91, 92, 96, 101, 105, 119, 119, 124, 128, 138, 142, 153, 154, 157, 160, 205, 206, 217, 220, 235, 235, 236, 244, 260, 261, 269, 288, 290, 291, 313, 315, 319, 324, 330, 342, 357, 361, 371, 392, 413, 431, 447, 454, 455, 469, 513, 538, 572, 585, 588, 603, 619, 631, 651, 655, 735, 741], "q = (1/2, 1/2, 0)": [40, 43, 49, 54, 57, 60, 66, 71, 75, 77, 84, 86, 96, 101, 110, 118, 125, 135, 136, 144, 154, 160, 168, 173, 180, 187, 211, 215, 226, 233, 239, 246, 247, 257, 270, 271, 278, 290, 304, 319, 326, 332, 350, 351, 351, 353, 357, 380, 409, 409, 451, 453, 470, 471, 537, 540, 542, 552, 576, 602, 623, 649, 664, 700, 718, 738], "q = (0, 0, 1/2)": [43, 45, 48, 51, 61, 65, 66, 72, 82, 85, 92, 99, 99, 111, 115, 121, 131, 131, 137, 147, 150, 152, 156, 161, 198, 205, 211, 216, 232, 235, 245, 254, 254, 258, 270, 277, 287, 293, 312, 319, 330, 338, 343, 350, 352, 355, 368, 387, 394, 406, 437, 458, 463, 477, 513, 535, 572, 584, 593, 606, 629, 634, 646, 653, 735, 739], "q = (1/2, 0, 1/2)": [44, 50, 54, 55, 63, 64, 74, 75, 80, 81, 87, 94, 98, 106, 115, 118, 124, 126, 139, 140, 148, 148, 152, 157, 194, 203, 214, 222, 223, 235, 237, 248, 254, 256, 270, 277, 292, 295, 305, 315, 329, 332, 336, 349, 352, 354, 368, 368, 374, 412, 442, 451, 464, 485, 532, 537, 559, 565, 603, 603, 624, 634, 650, 656, 739, 742], "q = (1/2, 1/2, 1/2)": [49, 54, 57, 61, 66, 69, 78, 78, 81, 86, 90, 92, 104, 104, 109, 115, 117, 119, 138, 145, 150, 154, 158, 164, 207, 209, 212, 218, 223, 223, 234, 236, 257, 268, 270, 279, 283, 289, 316, 326, 329, 334, 339, 344, 354, 357, 357, 378, 395, 407, 445, 455, 460, 465, 532, 532, 573, 574, 592, 598, 628, 630, 650, 669, 736, 739]}, "dispersion_cm-1": {"(ζ, 0, 0)": {"ζ = 0": [0, 0, 0, 49, 51, 58, 61, 66, 74, 82, 83, 95, 97, 104, 116, 121, 127, 129, 135, 141, 143, 149, 162, 174, 191, 203, 211, 219, 230, 231, 245, 245, 250, 253, 272, 286, 290, 292, 302, 312, 322, 328, 328, 342, 354, 361, 368, 378, 399, 416, 429, 467, 475, 495, 532, 534, 541, 549, 582, 617, 618, 650, 663, 706, 707, 743], "ζ = 1/4*": [26, 33, 43, 48, 54, 55, 63, 67, 78, 80, 84, 88, 96, 100, 111, 118, 123, 131, 134, 144, 147, 150, 160, 178, 186, 196, 204, 217, 223, 239, 245, 248, 251, 261, 271, 278, 288, 294, 304, 316, 318, 331, 334, 341, 350, 358, 370, 381, 394, 412, 434, 462, 472, 486, 530, 536, 543, 550, 580, 617, 619, 652, 664, 702, 714, 741], "ζ = 1/2": [36, 43, 49, 51, 55, 60, 61, 67, 74, 82, 82, 87, 96, 96, 108, 122, 125, 130, 138, 142, 147, 151, 162, 177, 181, 187, 204, 220, 221, 238, 240, 248, 254, 264, 272, 281, 283, 297, 298, 314, 320, 334, 339, 345, 351, 356, 365, 383, 387, 408, 437, 458, 469, 479, 528, 537, 544, 552, 577, 616, 621, 654, 666, 702, 717, 738]}, "(0, ζ, 0)": {"ζ = 0": [0, 0, 0, 49, 54, 58, 63, 68, 74, 82, 83, 95, 97, 104, 115, 125, 127, 132, 135, 141, 143, 149, 162, 174, 180, 194, 211, 223, 229, 231, 244, 245, 253, 253, 272, 286, 290, 302, 306, 320, 325, 328, 342, 354, 357, 361, 367, 383, 399, 416, 430, 450, 475, 488, 526, 534, 541, 549, 580, 617, 618, 636, 664, 706, 709, 743], "ζ = 1/4*": [16, 28, 36, 50, 52, 58, 64, 65, 74, 80, 82, 95, 97, 101, 116, 120, 123, 130, 139, 142, 148, 150, 162, 177, 177, 191, 207, 222, 229, 232, 242, 248, 252, 264, 269, 279, 290, 295, 311, 320, 321, 328, 338, 346, 356, 364, 377, 392, 404, 416, 435, 451, 470, 481, 515, 536, 545, 551, 581, 617, 632, 638, 663, 696, 709, 743], "ζ = 1/2": [-6, 39, 47, 50, 51, 60, 64, 68, 77, 78, 83, 88, 96, 97, 113, 116, 131, 132, 140, 145, 145, 155, 156, 175, 185, 185, 209, 226, 229, 230, 240, 249, 251, 264, 272, 274, 289, 293, 309, 319, 323, 326, 332, 335, 364, 364, 379, 398, 409, 429, 442, 449, 457, 472, 509, 542, 545, 550, 581, 617, 637, 656, 663, 680, 709, 743]}, "(0, 0, ζ)": {"ζ = 0": [0, 0, 0, 48, 49, 58, 62, 67, 74, 82, 90, 95, 104, 110, 119, 124, 127, 129, 135, 141, 143, 149, 162, 167, 186, 197, 211, 215, 230, 231, 245, 249, 253, 258, 270, 286, 291, 302, 309, 321, 327, 328, 342, 354, 357, 361, 372, 383, 399, 416, 432, 453, 475, 489, 519, 534, 541, 549, 615, 618, 628, 640, 660, 679, 706, 743], "ζ = 1/4*": [23, 31, 50, 52, 53, 55, 67, 70, 74, 81, 89, 97, 101, 113, 118, 124, 131, 133, 134, 140, 146, 148, 158, 165, 189, 207, 214, 217, 230, 236, 240, 244, 254, 258, 275, 279, 292, 301, 311, 319, 325, 335, 343, 350, 356, 359, 369, 384, 397, 412, 435, 455, 471, 479, 516, 535, 554, 564, 601, 623, 629, 641, 648, 662, 723, 742], "ζ = 1/2": [43, 45, 48, 51, 61, 65, 66, 72, 82, 85, 92, 99, 99, 111, 115, 121, 131, 131, 137, 147, 150, 152, 156, 161, 198, 205, 211, 216, 232, 235, 245, 254, 254, 258, 270, 277, 287, 293, 312, 319, 330, 338, 343, 350, 352, 355, 368, 387, 394, 406, 437, 458, 463, 477, 513, 535, 572, 584, 593, 606, 629, 634, 646, 653, 735, 739]}}, "density_of_states": {"bin_width_cm-1": 40, "percent_of_modes": [2, 12, 10, 10, 4, 8, 8, 7, 9, 4, 3, 5, 1, 4, 3, 3, 3, 1, 3], "percent_imaginary": "<0.1"}, "mean_frequency_cm-1": null, "zero_point_energy_meV_per_atom": null, "vibrational_entropy_J_per_K_mol_atoms": null, "isochoric_heat_capacity_J_per_K_mol_atoms": null}, "structure": {"cell": {"a": 6.643, "b": 7.032, "c": 7.62, "alpha": 73.5, "beta": 89.24, "gamma": 75.84}, "sites": [["Bi", "2i", 0.2611, 0.543, 0.3678], ["Bi", "2i", 0.2647, 0.4962, 0.8777], ["Bi", "2i", 0.4883, 0.009, 0.2557], ["Sb", "1a", 0, 0, 0], ["Sb", "1b", 0, 0, 0.5], ["O", "2i", 0.0942, 0.9279, 0.2687], ["O", "2i", 0.1118, 0.7026, 0.6189], ["O", "2i", 0.1141, 0.7017, 0.0355], ["O", "2i", 0.2738, 0.0576, 0.524], ["O", "2i", 0.2741, 0.0499, 0.9424], ["O", "2i", 0.4703, 0.3775, 0.1839], ["O", "2i", 0.4722, 0.3381, 0.6371]], "relaxed_in": "r²SCAN", "starting_structure": "a measured one from the Crystallography Open Database"}, "ground_state": {"method": "r²SCAN", "program": "our DFT code", "energy_above_hull_meV_per_atom": 0, "magnetic_order": "none"}, "notes_on_the_results": {"notes": ["It isn't settled whether any mode is imaginary. The lowest calculated mode is 6i cm⁻¹ at q = (0, 1/2, 0). That mode's stiffness is within the calculation's noise of zero. It has 64% of its kinetic energy on Bi, 21% on Sb and 15% on O. O moves furthest.", "The optical frequencies at Γ are without the shift of the longitudinal modes, which takes none above the highest.", "The sums over the modes don't count as values, since they need every mode to be real, which is in doubt. With every imaginary mode taken as a real one of the same size, the sums over the zone give a mean frequency of 292 cm⁻¹, a zero-point energy of 54.4 meV per atom, and at 298 K an entropy of 25.7 and a heat capacity of 20.5 J/(K·mol of atoms). The lowest gap in the spectrum runs from 496 to 509 cm⁻¹.", "The remaining notes are on the crystal's structure and ground state.", "Without spin–orbit coupling, a wide gap in r²SCAN of an oxide of Bi is typically within about 10% of the measured edge of absorption."]}, "run_times": {"this_property": ["Our DFT code, r²SCAN single point, 313 runs: from 13 s (22 atoms, 4×4×4 k-mesh) to 2.5 min (44 atoms, 32 k-points) on 16 vCPUs (AMD EPYC), summing to 4.1 h.", "Our DFT code, r²SCAN DFPT permittivity and Born charges with their ground state (22 atoms, 48 k-points, further k-points of its own for the field's response): 4 s on one H100 GPU.", "phonopy, phonon spectrum and thermal properties from given force constants (22 atoms): 30 s on 4 vCPUs (Intel Xeon).", "phonopy, phonon density of states from given force constants (22 atoms): 10 s on 4 vCPUs (Intel Xeon).", "phonopy, phonon dispersion from given force constants (22 atoms): 2 s on 4 vCPUs (Intel Xeon).", "Together these used 66 vCPU-hours and 4 s of an H100."]}}